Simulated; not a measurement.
{"step": "SiH2N(CH3)2* → N(CH3)2* + SiH2*", "face": "W(110)", "about": "Part of a network of reactions for the thermal atomic layer deposition of W on itself. The slab was cut from the crystal at rev-vdW-DF2's lattice (a = 3.172 Å), and is 6.7 Å thick, with its lowest 50% of atoms held. In rev-vdW-DF2's tests of this slab with Cl, CO and an adatom, a finer k-mesh than the energies' moved an energy of adsorption by up to 0.04 eV (2.1%), a wider cell (where the site was the same) by 0.010 eV (0.5%), and more held layers by 0.02 eV (0.8%), where the percentages are of those energies' mean size.", "method": "Plane-wave PAW DFT in our DFT code. rev-vdW-DF2 made the structures and vibrations, from starts that learned potentials proposed, and r²SCAN+rVV10, optB88-vdW and RPBE are single points on those structures. optB88-vdW is close kin to rev-vdW-DF2, so their agreement shows little, and RPBE has no dispersion, so it binds large fragments too weakly. A star marks what is adsorbed. Each fragment is alone in its cell on a clean face, where a film that grows is crowded and rough. Energies are electronic, with no zero-point energy unless they say so. The slab is W64, with its lowest 32 atoms held, in a cell of 1.14 nm² by 25 Å, with a dipole correction. Its k-mesh is 3×3 for structures and 3×3 for energies, which are extrapolated from a Gaussian smearing of 0.2 eV. Each energy had a search for lower electronic states. rev-vdW-DF2's also tested for a magnet, and the other methods have spin only where it found one. Wavenumbers are with the slab held still, so by the reduced mass the stretch of a bond to one of its atoms is too low, by up to about half where that atom is much the lighter. Reactants and products are each at their lowest found, and apart, from runs that aren't among those timed here. Atoms count as bonded within 1.22 times the sum of their covalent radii plus 0.1 Å, and hollows of different stacking aren't told apart.", "search": "The learned potential PET-MAD began 18 scans and 40 guesses with the bonds half made, and refined the lowest, which it also tried at 24 other places. Another learned potential climbed from 32 copies of the lowest tops. DFT tried 2 of the lowest paths, and a lower one may exist. Moves between sites and conformers are taken to be faster than the step. One calculator jumped between all these structures, which is the likely cause of any warning on its trajectory's energy.", "known_errors": ["Against 15 barriers of small molecules on Ru, Rh, Ir and NiAl, derived from measurements (three are those of functionals that match molecular beams, one of them RPBE), the mean absolute error was 0.41 eV (46% of the mean size) in rev-vdW-DF2, 0.50 (55%) in r²SCAN+rVV10, 0.35 (39%) in optB88-vdW and 0.16 (18%) in RPBE. On average rev-vdW-DF2 put the 7 from the gas 0.56 eV (77%) too low, the 5 splittings on the surface 0.29 eV (31%) too low and the 3 recombinations 0.28 eV (22%) too high. In rev-vdW-DF2, 29 differences between them of over 0.2 eV (0.87 on average) were 58% off, and 86% had the right sign. So rev-vdW-DF2 missed our pass mark (0.2 eV and 25%, with differences under 50% off and 85% right in sign). RPBE met it. Trends between faces are barely tested. No measured case had a halogen, a precursor or a large ligand, or was on Mo or a silicide.", "A random 162 steps were searched again on PET-MAD alone, about three times as hard and from another seed. In rev-vdW-DF2 its top was over 0.1 eV lower (about 14% of a typical barrier) in 24, and that much higher in 11. Only 10 of the lower ones were converged saddles that lead to the products, and those were at most 0.5 eV lower.", "As a test of the program alone, VASP made r²SCAN+rVV10 single points on the same structures for 1099 steps of smaller fragments without spin. Its barriers differed from our DFT code's by a mean 0.004 eV (0.6% of their mean size), and by at most 0.03."], "outcome": "The top is a saddle that was converged on DFT's forces, with a negative curvature along its mode. DFT relaxations from its two sides gave the structures before and after it. Those could stop at 0.05 eV/Å, so either may be a shelf and no true minimum.", "top_above_the_reactants_eV": {"rev-vdW-DF2": 0.36, "r²SCAN+rVV10": 0.39, "optB88-vdW": 0.38, "RPBE": 0.33, "range": "0.06 eV, 16% of their mean size (0.03 eV without RPBE)"}, "reaction_energy_eV": {"rev-vdW-DF2": -0.3, "r²SCAN+rVV10": -0.37, "optB88-vdW": -0.25, "RPBE": -0.26, "range": "0.12 eV, 41% of their mean size (0.12 eV without RPBE)", "signs": "agree"}, "rates": {"about": "By transition-state theory, at kT/h over the highest in free energy of the top and the two sides, with no tunnelling, diffusion or count of equivalent paths. Where two fragments meet, a constant is per site, and is to be multiplied by both coverages. The adsorbate's atoms vibrate harmonically on a rigid slab, with imaginary modes and those under 50 cm⁻¹ raised to that, which understates the entropy of what is loosely bound.", "°C": [200, 300, 400], "forward": {"rev-vdW-DF2_zero_point_change_to_the_top_eV": -0.07, "rev-vdW-DF2_prefactor_over_the_top_at_300_°C_per_s": "2.5e+13", "log10_rate_constant_per_s": {"rev-vdW-DF2": [10.2, 10.8, 11.2], "r²SCAN+rVV10": [9.9, 10.6, 11.1], "optB88-vdW": [10.0, 10.7, 11.1], "RPBE": [10.5, 11.1, 11.5], "range": [0.6, 0.5, 0.4], "range_without_RPBE": [0.3, 0.2, 0.1]}}, "backward": {"rev-vdW-DF2_zero_point_change_to_the_top_eV": 0.02, "rev-vdW-DF2_prefactor_over_the_top_at_300_°C_per_s": "2.9e+12", "log10_rate_constant_per_s": {"rev-vdW-DF2": [5.2, 6.5, 7.3], "r²SCAN+rVV10": [4.1, 5.6, 6.6], "optB88-vdW": [5.5, 6.8, 7.6], "RPBE": [6.0, 7.1, 7.9], "range": [1.9, 1.5, 1.3], "range_without_RPBE": [1.4, 1.2, 1.0]}}}, "in_rev-vdW-DF2": {"apart": {"SiH2N(CH3)2*": "N to 1 W; Si to 3 W; H to 1 W", "N(CH3)2*": "N to 2 W", "SiH2*": "Si to 4 W; H to 1 W"}, "along_the_path": {"before": {"eV_against_the_top_on_the_structures_mesh": -0.37, "parting_N5–Si10_Å": 1.87, "bonded": "N to 1 W; Si to 3 W; H to 1 W"}, "top": {"eV_against_the_top_on_the_structures_mesh": 0.0, "parting_N5–Si10_Å": 2.64, "bonded": "N to 1 W; Si to 4 W; H to 1 W"}, "after": {"eV_against_the_top_on_the_structures_mesh": -0.68, "parting_N5–Si10_Å": 3.62, "bonded": "N to 2 W; Si to 4 W; H to 1 W"}}, "at_the_top": {"bonds_to_the_slab_Å": {"N5–W(s)": [2.04], "Si10–W(s)": [2.46, 2.5, 2.83, 2.85], "H12–W(s)": [1.82]}, "own_bonds_Å": {"C1–N5": 1.47, "N5–C6": 1.46, "Si10–H11": 1.5, "Si10–H12": 1.74}, "bader_charge_e": -0.69, "bader_charges_e": {"C1": 0.31, "N5": -1.08, "C6": 0.31, "Si10": 0.84}, "work_function_eV": {"clean": 5.02, "with_it": 4.36}, "d_band_centre_of_the_bonded_atoms_when_clean_eV": 0.0, "largest_move_of_a_slab_atom_Å": 0.28, "wavenumbers_cm-1": "82i 70 87 115 164 190 242 276 291 305 354 439 522 569 593 913 969 1005 1045 1091 1109 1187 1367 1387 1397 1415 1420 1433 1605 2106 2860 2870 2923 2929 2972 2978", "structure_Å": "C1 0.00 0.00 3.13; H2 -0.77 0.79 3.22; H3 0.90 0.44 2.67; H4 0.25 -0.35 4.14; N5 -0.50 -1.11 2.31; C6 -1.47 -1.88 3.09; H7 -1.69 -2.84 2.60; H8 -1.08 -2.08 4.11; H9 -2.42 -1.33 3.19; Si10 1.66 -2.56 1.87; H11 1.71 -2.57 3.37; H12 0.43 -3.79 1.84; W(s) -0.30 -1.21 0.28; W(s) 0.61 -3.88 0.03; W(s) 3.40 -3.84 0.05; W(s) 2.49 -1.19 0.00"}}, "run_times": ["a search for a fragment's poses with the learned potential PET-MAD (76 atoms): 347 s on 16 vCPUs (Intel Xeon).", "a search for a step's saddles with the learned potential PET-MAD (76 atoms): 986 s on 16 vCPUs (AMD EPYC).", "rev-vdW-DF2 search for a saddle and its ends in our DFT code, with the learned potential PET-MAD choosing the steps (76 atoms): 2,071 s on 16 vCPUs (Intel Xeon).", "rev-vdW-DF2 relaxation of a slab in our DFT code (64 atoms): 78 s on 16 vCPUs (Intel Xeon).", "rev-vdW-DF2 single point on a slab in our DFT code, with a search for lower electronic states, 3 runs (64 to 76 atoms): 122 to 404 s each on 16 vCPUs (AMD EPYC, Intel Xeon).", "r²SCAN+rVV10 single point on a slab in our DFT code, with a search for lower electronic states, 2 runs (64 to 76 atoms): 151 to 306 s each on 16 vCPUs (AMD EPYC, Intel Xeon).", "optB88-vdW single point on a slab in our DFT code, with a search for lower electronic states, 2 runs (64 to 76 atoms): 45 to 81 s each on 16 vCPUs (AMD EPYC, Intel Xeon).", "RPBE single point on a slab in our DFT code, with a search for lower electronic states, 2 runs (64 to 76 atoms): 29 to 60 s each on 16 vCPUs (AMD EPYC).", "searches for saddles and their ends with a learned potential, and not DFT (76 atoms): 21 s on one shared H100.", "rev-vdW-DF2 force constants of an adsorbate by finite differences in our DFT code, 2 runs (76 atoms): 943 to 1,281 s each on 16 vCPUs (AMD EPYC)."]}